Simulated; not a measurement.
{"formula": "Tl3Mg2SnCl9", "space_group": "P-3m1", "property": "relaxed structure and formation energy", "method": {"name": "r²SCAN+rVV10", "program": "our DFT code"}, "notes": ["A learned potential took the relaxation's first steps, and DFT finished it. No distortion of lower symmetry was looked for, except any that an order of spins or orbitals brings, so the crystal may be unstable against one.", "The values with spin–orbit coupling rest on a further run, with no atom moved. All the others leave it out. In our tests on six compounds, our DFT code and VASP differed by 0.01 eV per atom on average in the coupling's effect on the formation energy.", "The hull is built from a list of measured and predicted phases of these elements, in the same method. Most of those were relaxed by a learned potential and then loosely by DFT, which in a few left the potential's cell as it was.", "Without spin–orbit coupling, which lowers free atoms of Tl, Pb, Bi and Po, the cohesive energy is too high.", "A label such as Tl1 counts that element's sites, in the structure's order.", "The formation energy is relative to hcp Tl, hcp Mg, grey Sn and Cl₂ molecules.", "Our list of phases has no other structure of this formula, so none was compared.", "Without spin–orbit coupling, the gap in r²SCAN+rVV10 of a halide of Tl or Pb is typically about 10% too narrow.", "With spin–orbit coupling a gap in r²SCAN+rVV10 is usually too narrow, so it needn't be nearer the real one than the gap without."], "structure": {"cell": {"a": 7.138, "c": 9.164}, "sites": [["Tl", "1a", 0, 0, 0], ["Tl", "2d", "1/3", "2/3", 0.2919], ["Mg", "2d", "1/3", "2/3", 0.8432], ["Sn", "1b", 0, 0, 0.5], ["Cl", "3e", 0.5, 0, 0], ["Cl", "6i", 0.171, 0.829, 0.6923]], "relaxed_in": "r²SCAN+rVV10", "before_relaxation": {"source": "a calculated one from the Alexandria database", "space_group": "P-3m1", "cell": {"a": 7.27, "c": 9.352}, "sites": [["Tl", "1a", 0, 0, 0], ["Tl", "2d", "1/3", "2/3", 0.2798], ["Mg", "2d", "1/3", "2/3", 0.8394], ["Sn", "1b", 0, 0, 0.5], ["Cl", "3e", 0.5, 0, 0], ["Cl", "6i", 0.1704, 0.8296, 0.6932]]}}, "values": {"formation_energy_eV_per_atom": -1.592, "energy_above_hull_meV_per_atom": 54, "cohesive_energy_eV_per_atom": 3.32, "band_gap_eV": 3.27, "gap_is_direct": false, "least_direct_gap_eV": 3.33, "density_g_per_cm3": 4.52, "volume_Å3_per_atom": 26.96, "magnetic_order": "none", "formation_energy_with_spin_orbit_eV_per_atom": -1.55, "band_gap_with_spin_orbit_eV": 2.93, "least_direct_gap_with_spin_orbit_eV": 2.98, "dimensions_of_bonding": 3, "is_polar": false, "nearest_neighbours_Å": {"Mg–Cl": 2.44, "Sn–Cl": 2.75, "Tl–Cl": 3.38}, "neighbours": {"Tl1": "12 Cl (6 at 3.52 and 6 at 3.57 Å) [TlCl₁₂ cuboctahedron]", "Tl2": "9 Cl (3 at 3.38 and 6 at 3.57 Å) [3 more Cl at 4.18 Å]", "Mg": "6 Cl (3 at 2.44 and 3 at 2.51 Å) [MgCl₆ octahedron]", "Sn": "6 Cl at 2.75 Å [SnCl₆ octahedron, angles 83 to 97°]", "Cl1": "2 Mg at 2.51 Å (180° apart) and 4 Tl (2 at 3.38 and 2 at 3.57 Å)", "Cl2": "1 Mg at 2.44 Å, 1 Sn at 2.75 Å and 3 Tl (1 at 3.52 and 2 at 3.57 Å)"}, "lowest_mixture_of_other_formulas": [{"formula": "TlMgCl3", "space_group": "Pnma", "share_of_atoms": 0.667, "formation_energy_eV_per_atom": -1.85, "structure_is_from": "OQMD"}, {"formula": "TlSn2Cl5", "space_group": "I4/mcm", "share_of_atoms": 0.213, "formation_energy_eV_per_atom": -1.239, "structure_is_by_analogy": true}, {"formula": "Tl3SnCl5", "space_group": "P4_1", "share_of_atoms": 0.12, "formation_energy_eV_per_atom": -1.229, "structure_is_by_analogy": true}], "energy_above_that_mixture_meV_per_atom": 54}, "notes_on_the_results": {"notes": ["Through its 12 Cl, Tl1 shares faces with 6 Tl, 6 Mg and 2 Sn, and corners with 6 Tl. Through its 9 Cl, Tl2 shares faces with 3 Tl and 4 Mg, edges with 3 Sn, and corners with 9 Tl. Through its 6 Cl, Mg shares faces with 7 Tl, and corners with 3 Mg (Mg–Cl–Mg 180°) and 3 Sn. Through its 6 Cl, Sn shares faces with 2 Tl, edges with 6 Tl, and corners with 6 Mg.", "No moments survive from a start with parallel spins.", "The band gap is indirect, from K to L. The least direct gap lies at L."], "on_the_method": {"known_error": "On compounds with a large volume per atom in our tests, it missed measured formation enthalpies by 0.06 eV per atom and volumes by 1.7% on average. Its competing phases and elements may have used any of our builds. Put on one zero, their energies agreed within 0.13 meV per atom in nine of ten, but about one magnetic run in fifty ended in another state."}}, "run_times": {"relaxation_and_ground_state": ["The learned potential PET-MAD, first guess at the structure, which DFT may not use (15 atoms): 16 s on 4 vCPUs (AMD EPYC).", "Our DFT code, r²SCAN+rVV10 single point, 2 runs (15 atoms): 12 s (18 k-points) and 18 s (36 k-points, spin-polarised) on 4 vCPUs (Intel Xeon).", "Our DFT code, r²SCAN+rVV10 relaxation, 2 runs (15 atoms): 11 s (108 k-points, 2 steps) and 13 s (36 k-points, 6 steps) on 16 vCPUs (Intel Xeon).", "Our DFT code, r²SCAN+rVV10 single point with band energies (15 atoms, 36 k-points, bands at 26 k-points): 6 s on 16 vCPUs (Intel Xeon).", "Our DFT code, r²SCAN+rVV10 single point with band energies (15 atoms, 36 k-points, bands at 8 k-points): 15 s on 4 vCPUs (Intel Xeon).", "Our DFT code, r²SCAN+rVV10+SOC single point with band energies, 2 runs (15 atoms, 18 k-points): 13 s (bands at 9 k-points) and 27 s (with a search for the band edges over many further k-points) on 16 vCPUs (Intel Xeon).", "Together these used 23 vCPU-minutes."]}}